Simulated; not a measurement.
{"formula": "Tm2Mo2C3", "space_group": "C2/m", "property": "electric field gradients and quadrupole couplings", "method": {"name": "r²SCAN", "program": "our DFT code", "known_error": "In our tests on 74 crystals, 83 quadrupole couplings of various elements lay typically 10% from the measured ones, and within 25% four times in five, though small ones can be far off."}, "notes": ["The gradients are for atoms at rest. Vzz is the tensor's principal value of largest size. A coupling is the size of eQVzz/h, for the isotope's tabulated quadrupole moment Q (Stone, IAEA, INDC(NDS)-0833, 2021). A site's number counts its element's sites in the structure's order.", "In our tests on five metals of lanthanides with 4f in the core, each relaxed in both codes, our DFT code's and VASP's gradients at atoms other than the lanthanide and Pt differed by up to a quarter, and small ones and their asymmetries by more.", "Any hyperfine field from the 4f moments of Tm is left out.", "The remaining notes are on the crystal's structure and ground state.", "Tm is calculated as trivalent, with its 4f electrons held in the core, so their moment and levels are left out. Its PAW file is pslibrary's, regenerated with an added f projector that was set by agreement with VASP."], "caution": "Some of these results are doubtful; see the notes after them.", "values": {"sites": {"Tm": {"Vzz_1e21_V_per_m2": null}, "Mo": {"Vzz_1e21_V_per_m2": -9.53, "asymmetry": 0.21, "Vzz_axis": "at 14° to its shortest bond (to C)", "isotope": "95Mo", "quadrupole_coupling_size_MHz": 5.07, "highest_NQR_line_MHz": 1.51}, "C1": {"Vzz_1e21_V_per_m2": -2.17, "asymmetry": 0.42}, "C2": {"Vzz_1e21_V_per_m2": 1.13, "asymmetry": 0.17}}}, "structure": {"cell": {"a": 11.228, "b": 3.349, "c": 5.617, "beta": 108.56}, "sites": [["Tm", "4i", 0.385, 0, 0.6814], ["Mo", "4i", 0.1488, 0, 0.8706], ["C", "2a", 0, 0, 0], ["C", "4i", 0.2708, 0, 0.2456]], "relaxed_in": "r²SCAN", "starting_structure": "a calculated one from the Materials Project"}, "ground_state": {"method": "r²SCAN", "program": "our DFT code", "energy_above_hull_meV_per_atom": 38, "magnetic_order_without_4f_moments": "none"}, "notes_on_the_results": {"notes": ["In 10²¹ V/m², Vzz comes out as −14.7 (asymmetry 0.29) at Tm. That isn't given as a value, since the 4f electrons are frozen as a round shell, which leaves out their own gradient.", "By Löwdin's projections, Mo's d orbitals hold 5.01 electrons, and dxy + dx²−y² − (dxz + dyz)/2 − dz² is +0.03, with z along the axis of Vzz. These counts move charge from anions to cations, so they compare only between sites with like neighbours, and to about 0.03 electron. A positive imbalance makes Vzz more positive, but uneven p orbitals, which aren't counted, often outweigh it.", "At C1 and C2, a coarser mesh of k-points may change the gradient by up to a quarter, or by 0.04 × 10²¹ V/m² where it is small.", "The remaining notes are on the crystal's structure and ground state.", "The crystal lies 38 meV per atom above another structure of this formula, one from the Materials Project in space group C2/m too but with its atoms arranged differently."]}, "run_times": {"this_property": ["Our DFT code, r²SCAN single point with electric field gradients, 2 runs (7 atoms): 10 s (1,920 k-points) and 22 s (4,500 k-points) on 16 vCPUs (AMD EPYC).", "Our DFT code, r²SCAN single point (7 atoms, 972 k-points): 8 s on 16 vCPUs (AMD EPYC).", "Together these used 11 vCPU-minutes."]}}